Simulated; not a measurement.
{"molecule": "SnF2", "what": "The cross section and rate for the ionisation of tin difluoride by electrons, with its polarisability, in the gas", "formula": "F2Sn", "about": "Each species is calculated as one molecule in vacuum, in its lowest form found. Molecules are chosen to fill series, and some have never been made.", "series": ["The ions of MF2, in the gas", "The ions of SnFX, in the gas", "The ions of SnX2, in the gas", "The ions of SnHₙF2, in the gas", "The ions of SnH₂₋ₙFₙ, in the gas", "The ions of SnMeₙF2, in the gas", "The ions of SnMe₂₋ₙFₙ, in the gas", "The ions of SnFₙ, in the gas", "The ions of SnF2Clₙ, in the gas", "The ions of SnF₂₋ₙClₙ, in the gas", "The ions of SnF2Brₙ, in the gas", "The ions of SnF₂₋ₙBrₙ, in the gas", "The ions of SnF2Iₙ, in the gas", "The ions of SnF₂₋ₙIₙ, in the gas", "The ions of SnF2(NH2)ₙ, in the gas", "The ions of SnF₂₋ₙ(NH2)ₙ, in the gas", "The ions of SnF₂₋ₙ(hmds)ₙ, in the gas", "The ions of SnF2(OH)ₙ, in the gas", "The ions of SnF₂₋ₙ(OH)ₙ, in the gas", "The ions of SnF₂₋ₙ(dmamp)ₙ, in the gas"], "method": {"structure": "The lowest form found of the neutral, a singlet, from starts that the learned potential OrbMol-v2 proposed. It was relaxed in ωB97X-D3(BJ), in PySCF.", "cross_section": "The binary-encounter-Bethe (BEB) model of Kim and Rudd (Phys. Rev. A 50, 3954), a formula with no fitted constant, on the binding and kinetic energies of Hartree–Fock orbitals from PySCF 2.15.1. Those are in def2-TZVP. The level with the largest share (90%) of the orbital that ωB97X-D3(BJ)'s ion lacks is moved to ωB97M-V's vertical ionisation energy, as is any that lies above that, and the others keep Hartree–Fock's energies, which are often too deep. The rates depend strongly on those levels, so they're rougher than the peak. It's the total over all the ions that a collision gives, but leaves out excitation followed by autoionisation. Orbitals of like energies are listed together. Atoms beyond Ne have that basis uncontracted, and SBKJC core potentials, after Huo and Kim (Chem. Phys. Lett. 319, 576). Ionisation from those cores is left out.", "on_G₀W₀'s_levels": "The same sum, on ωB97X-D3(BJ)'s orbitals in that basis, with their binding energies from PySCF's G₀W₀ (density-fitted, by analytic continuation), and with no level moved. Each estimates a band of the photoelectron spectrum, without spin–orbit coupling, though beyond about 20 eV a real band often breaks up into satellites. Levels that DFT puts deeper than 40 eV only keep DFT's energies, and are marked so. A level's make-up is Löwdin's, in the free atoms' orbitals.", "dipole_and_polarisability": "ωB97M-V without its VV10 term, in PySCF, with all electrons in x2c-TZVPPall and diffuse functions. The polarisability is the electronic part alone, from the dipole in small static fields."}, "checks_against_measurements": ["On 13 measured peak cross sections of main-group molecules (etchants, CO2 and halides of Si, Ga, Ge and Sn), BEB on Hartree–Fock's levels is off by a mean of 1.54 Å² (20.6%), and it misses the limits that were set beforehand (20% in values, 50% in their differences, and 85% of those with the right sign). Its mean signed error is -9.8%, and its largest is 3.71 Å². Its differences between related molecules are 38% off, and 10 of the 11 that are clearly not zero have the right sign. On those 13, BEB on G₀W₀'s levels is off by 22.7%, and misses the limits too. On 7 more (alcohols, oxides of nitrogen and C2H2), which are too few to judge, the two are off by 12.5% and 20.6%, or 16.1% and 19.5% with a rough value for SiMe4.", "The rates, and the cross sections away from the peak, aren't checked.", "On 240 measured photoelectron bands up to 20 eV, of 50 small closed-shell molecules with no metal (matched in order), G₀W₀ is off by a mean of 0.24 eV (1.6%) and at most 1.0 eV, which passes the limit of 3% that was set beforehand. On 58 measured first bands of closed shells, many with heavy atoms, G₀W₀ is off by a mean of 0.15 eV (1.3%) and at most 0.5 eV, which passes the limit of 3% that was set beforehand. Radicals' aren't checked.", "On 16 measured polarisabilities (of hydrides, halides, three metallocenes and OsO4), ωB97M-V is off by a mean of 0.31 Å³ (3.6%), which passes the limit of 6% that was set beforehand, as do its trends. It had no case like this one, so this counts as unchecked."], "vertical_ionisation_energy_eV": {"ωB97M-V": 11.29, "PBE0-D3(BJ)": 11.17, "r²SCAN-D4": 11.07, "B2GP-PLYP-D3(BJ)": 11.37, "CCSD(T)": 11.42}, "Hartree–Fock_orbitals_[binding_eV,kinetic_eV,electrons]": [[11.4, 27.4, 2, "moved to the ionisation energy"], [15.9, 83.3, 4], [16.4, 77.5, 4], [16.8, 77.1, 2], [18.9, 59.4, 2], [41.0, 104.2, 4], [713.9, 1013.5, 4]], "BEB_cross_section_Å²": {"12 eV": 0.0758, "15 eV": 0.402, "20 eV": 1.3, "30 eV": 2.96, "50 eV": 4.49, "70 eV": 5.02, "100 eV": 5.14, "200 eV": 4.44, "500 eV": 2.81, "1000 eV": 1.76}, "its_peak": {"eV": 93, "Å²": 5.15}, "BEB_rate_coefficient_for_Maxwellian_electrons_m³_per_s": {"kT = 2 eV": {"value": 6.1e-17, "with_the_methods'_highest_and_lowest_ionisation_energies": [5.6e-17, 6.9e-17]}, "kT = 3 eV": {"value": 6e-16, "with_the_methods'_highest_and_lowest_ionisation_energies": [5.7e-16, 6.5e-16]}, "kT = 5 eV": {"value": 4.7e-15, "with_the_methods'_highest_and_lowest_ionisation_energies": [4.6e-15, 4.9e-15]}, "kT = 10 eV": {"value": 2.9e-14, "with_the_methods'_highest_and_lowest_ionisation_energies": [2.8e-14, 3e-14]}}, "on_G₀W₀'s_levels": {"G₀W₀_levels_[binding_eV,kinetic_eV,electrons,make-up]": [[11.3, 40.4, 2, "46% Sn 5s, 36% F 2p"], [13.8, 84.7, 4, "99% F 2p"], [14.4, 75.5, 4, "92% F 2p"], [14.9, 77.8, 2, "92% F 2p"], [17.2, 51.3, 2, "59% F 2p, 36% Sn 5s"], [35.0, 104.8, 4, "92% F 2s"], [672.3, 1012.9, 4, "100% F 1s", "DFT's"]], "BEB_cross_section_Å²": {"12 eV": 0.0549, "15 eV": 0.438, "20 eV": 1.68, "30 eV": 3.53, "50 eV": 5.23, "70 eV": 5.81, "100 eV": 5.93, "200 eV": 5.09, "500 eV": 3.21, "1000 eV": 2.0}, "its_peak": {"eV": 92, "Å²": 5.94}, "BEB_rate_coefficient_for_Maxwellian_electrons_m³_per_s": {"kT = 2 eV": 6.6e-17, "kT = 3 eV": 7.1e-16, "kT = 5 eV": 5.7e-15, "kT = 10 eV": 3.4e-14}, "agreement": "Its first level, at 11.34 eV, is 1% above ωB97M-V's vertical ionisation energy. Its peak is 15% above that on Hartree–Fock's levels, and its rate at kT = 3 eV is 18% above theirs."}, "in_ωB97M-V": {"dipole_moment_D": 3.76, "mean_polarisability_Å³": 5.59}, "atoms_in_ωB97X-D3(BJ)_Å": "Sn 0.000 0.000 0.000; F 1.192 0.188 -1.511; F 1.140 -1.208 0.990", "run_times": ["ωB97X-D3(BJ) relaxations of a neutral species, with its vibrations, and its single points in four functionals and with spin–orbit coupling, and its ions at that structure, its Hartree–Fock orbitals and its dipole in small fields, in PySCF (3 atoms): 118 s on 4 vCPUs (AMD EPYC).", "ωB97X-D3(BJ) single points of a neutral and its cation, with the neutral's Hartree–Fock orbitals and G0W0 levels, in PySCF (3 atoms): 21 s on 4 vCPUs (Intel Xeon)."]}